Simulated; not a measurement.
{"formula": "Pb2ZrTiO6", "space_group": "Cm", "property": "refractive index and optical absorption", "method": {"name": "r²SCAN by independent particles, moved to HSE06's gap, without excitons, local fields, phonons or spin–orbit coupling", "program": "dft", "known_error": "In our tests on 54 crystals with direct gaps over 1.2 eV, it missed the refractive index measured below the gap by 3% on average, while Abbe numbers were about a quarter too high, and absorption near the edge was often only half the measured."}, "notes": ["If p, d or f levels of Pb form a band edge, spin–orbit coupling mixes them, which can shrink the spread between polarisations.", "The onsets share the error of HSE06's gap. In our tests on 25 oxides of early transition metals to which it gave 2 to 4 eV, HSE06 missed the measured gap, mostly an edge of absorption, by 0.4 eV on average, and was usually too wide.", "The remaining notes are on the crystal's structure and ground state.", "In a wide-gap oxide of Ti, V, Nb, Ta, Mo or W, the gap in r²SCAN is typically 0 to 15% below the measured edge of absorption, by our tests.", "With spin–orbit coupling a gap in r²SCAN is usually too narrow, so it needn't be nearer the real one than the gap without."], "caution": "Some of these results are doubtful; see the notes after them.", "structure": {"cell": {"a": 5.962, "b": 5.804, "c": 7.983, "beta": 90.44}, "sites": [["Pb", "2a", 0, 0, 0], ["Pb", "2a", 0.001, 0, 0.5207], ["Zr", "2a", 0.4454, 0, 0.2727], ["Ti", "2a", 0.4693, 0, 0.7731], ["O", "2a", 0.3984, 0, 0.0136], ["O", "2a", 0.4001, 0, 0.5399], ["O", "4b", 0.1559, 0.2506, 0.7797], ["O", "4b", 0.1641, 0.2363, 0.2844]], "relaxed_in": "r²SCAN", "starting_structure": "a calculated one from the Alexandria database"}, "values": {"refractive_index_at_long_wavelengths": 2.35, "electronic_permittivity": 5.52, "refractive_index_at_589_nm": 2.44, "refractive_index_at_589_nm_by_polarisation": {"at 12° from a": 2.37, "at 13° from c": 2.45, "along b": 2.49}, "birefringence_at_long_wavelengths": 0.097, "birefringence_at_589_nm": 0.115, "abbe_number": 21, "onset_of_direct_absorption_at_1_per_μm_eV": 3.93, "onset_above_band_gap_eV": 0.04, "onset_of_direct_absorption_at_10_per_μm_eV": 4.61, "direct_absorption_at_589_nm_per_μm": 0, "efficiency_of_an_ideal_solar_cell_0.5_μm_thick_by_direct_absorption_percent": 0.1}, "measured": ["Measured on PbZr0.5Ti0.5O3 (perovskite, P4mm): electronic permittivity 5.64 (film, spectroscopic ellipsometry).", "Measured on PbZr0.5Ti0.5O3 (alloy, P4mm): refractive index 2.54 (film, ellipsometry at 633 nm)."], "ground_state": {"method": "r²SCAN", "program": "dft", "energy_above_hull_meV_per_atom": 29, "magnetic_order": "none"}, "notes_on_the_results": {"notes": ["Every transition is moved up by 0.68 eV, which makes the least direct gap 3.89 eV, as in HSE06. That is also its band gap.", "The transition across r²SCAN's least direct gap, at Γ, is allowed: its Kane energy 2|p|²/m is 2.02 eV, as a mean over polarisations. That is summed over the 2 transitions within about 0.03 eV of the lowest.", "Some polarisation reaches 1 per μm at 3.90 eV, and at 4.23 eV all of them do, a spread of 0.34 eV. The first polarisation lies along c and the last along a, 89° apart.", "Up to 11 eV, the mean ε₂, smoothed, has peaks of 9.3 at 5.8 eV and 9.4 at 7.4 eV.", "Spin–orbit coupling, which is left out, narrows the least direct gap by 0.25 eV, and may move the onsets by as much.", "The remaining notes are on the crystal's structure and ground state.", "Another structure of this formula, one from the Materials Project in space group P4mm, lies 8 meV per atom below the crystal."]}, "run_times": {"this_property": ["HSE06 single point with band energies (10 atoms, 48 k-points, bands at 4 k-points): 20 s on 16 vCPUs (AMD EPYC).", "r²SCAN single point with independent-particle optics, 2 runs (10 atoms, 128 k-points): 23 s (1 k-point for the optics, 27 empty bands) and 13 min (41 empty bands) on 4 vCPUs (Intel Xeon).", "Together these used 59 vCPU-minutes."]}}